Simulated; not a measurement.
{"formula": "CuZnP2O7", "space_group": "P-1", "property": "relaxed structure and formation energy", "method": {"name": "r²SCAN+U (U = 3 eV on Cu)", "program": "dft", "known_error": "On oxides, oxysalts and halides of mono- and divalent Cu in our tests, each left out of the fit of its elements' energies, it missed measured formation enthalpies by 0.02 eV per atom on average. Its competing phases and elements may have used any of our builds. Put on one zero, their energies agreed within 0.13 meV per atom in nine of ten, but about one magnetic run in fifty ended in another state."}, "notes": ["The hull is built from a list of measured and predicted phases of these elements, in the same method. Most of those were relaxed by a learned potential and then loosely by DFT, which in a few left the potential's cell as it was.", "The energies of the metals with a U, and of O₂, F₂ and Cl₂, each have a shift that is fitted to measured formation enthalpies.", "A label such as P1 counts that element's sites, in the structure's order.", "The formation energy is relative to Cu's fitted energy, hcp Zn, black P (measured enthalpies usually start from red P or else from white P, which lies higher) and O₂'s fitted energy.", "Its gap is called direct or indirect in the zone of the magnetic cell, which is twice as large as the crystal's primitive cell and folds its bands.", "In our tests on ten oxides and oxychlorides of divalent Cu, the gap in r²SCAN with a U missed measured ones by 0.4 eV on average, and was from 1.0 too narrow to 0.4 too wide.", "r²SCAN+U can choose the wrong magnetic order, or give one to a crystal that really has none."], "caution": "Some of these results are doubtful; see the notes after them.", "structure": {"cell": {"a": 6.286, "b": 6.081, "c": 7.079, "alpha": 76.26, "beta": 69.54, "gamma": 80.81}, "sites": [["Cu", "2i", 0.0937, 0.1605, 0.2774], ["Zn", "2i", 0.2846, 0.4406, 0.6999], ["P", "2i", 0.2102, 0.6574, 0.2651], ["P", "2i", 0.3604, 0.9012, 0.8262], ["O", "2i", 0.0675, 0.4887, 0.2425], ["O", "2i", 0.0502, 0.8453, 0.3583], ["O", "2i", 0.215, 0.7662, 0.7652], ["O", "2i", 0.246, 0.1322, 0.8682], ["O", "2i", 0.3952, 0.1001, 0.3097], ["O", "2i", 0.3699, 0.5428, 0.3861], ["O", "2i", 0.3769, 0.7516, 0.0447]], "relaxed_in": "r²SCAN+U (U = 3 eV on Cu)", "before_relaxation": {"source": "a calculated one from the Materials Project", "space_group": "P-1", "cell": {"a": 6.286, "b": 6.293, "c": 7.053, "alpha": 77.88, "beta": 68.85, "gamma": 80.46}, "sites": [["Cu", "2i", 0.0974, 0.1708, 0.2806], ["Zn", "2i", 0.2832, 0.3899, 0.6654], ["P", "2i", 0.2238, 0.6656, 0.2512], ["P", "2i", 0.3641, 0.8826, 0.8088], ["O", "2i", 0.0637, 0.4999, 0.2539], ["O", "2i", 0.0701, 0.8603, 0.3394], ["O", "2i", 0.2094, 0.7623, 0.7498], ["O", "2i", 0.2648, 0.1117, 0.859], ["O", "2i", 0.3874, 0.1299, 0.3382], ["O", "2i", 0.388, 0.5571, 0.3687], ["O", "2i", 0.388, 0.7356, 0.0232]]}}, "values": {"formation_energy_eV_per_atom": -2.091, "energy_above_hull_meV_per_atom": 10, "band_gap_eV": 2.65, "gap_is_direct": false, "least_direct_gap_eV": 2.68, "density_g_per_cm3": 4.1, "volume_Å3_per_atom": 11.15, "magnetic_order": "antiferromagnetic", "kind_of_order_is_decided_in_this_method": true, "net_moment_μB_per_formula_unit": 0.0, "dimensions_of_bonding": 3, "is_polar": false, "nearest_neighbours_Å": {"P–O": 1.5, "Cu–O": 1.9, "Zn–O": 1.97}, "neighbours": {"Cu": "6 O (4 at 1.90 to 2.03, 1 at 2.41 and 1 at 2.75 Å) [CuO₆ octahedron, uneven bonds, angles 80 to 98°; 1 more O at 3.25 Å]", "Zn": "5 O at 1.97 to 2.10 Å [distorted ZnO₅ trigonal bipyramid]", "P1 and P2": "4 O at 1.50 to 1.63 Å", "O1 and O3": "1 P at 1.53 to 1.54 Å, 1 Cu at 1.94 to 2.03 Å and 1 Zn at 2.08 to 2.10 Å", "O2": "1 P at 1.51 Å and 2 Cu at 1.90 and 2.41 Å", "O4": "1 P at 1.52 Å, 1 Zn at 1.97 Å (P–O–Zn 132°) and 1 Cu at 2.75 Å", "O5": "1 P at 1.50 Å and 1 Cu at 1.95 Å (P–O–Cu 138°)", "O6": "1 P at 1.52 Å and 2 Zn at 2.05 and 2.06 Å", "O7": "2 P at 1.58 and 1.63 Å (138° apart)"}, "shortest_distances_of_other_pairs_Å": {"Cu–P": 3.04, "Cu–Zn": 3.1, "Zn–Zn": 3.19, "Cu–Cu": 3.22}, "lowest_mixture_of_other_formulas": [{"formula": "Cu2P2O7", "space_group": "C2/c", "share_of_atoms": 0.5, "formation_energy_eV_per_atom": -1.918, "structure_is_from": "the Materials Project"}, {"formula": "Zn2P2O7", "space_group": "Pbcm", "share_of_atoms": 0.5, "formation_energy_eV_per_atom": -2.282, "structure_is_from": "the Materials Project"}], "energy_above_that_mixture_meV_per_atom": 9}, "notes_on_the_results": {"notes": ["DFT reaches this structure both by itself and after a learned potential has taken the relaxation's first steps. No distortion of lower symmetry was looked for, except any that an order of spins or orbitals brings, so the crystal may be unstable against one.", "The crystal's relaxation moved far from the starting structure.", "Through its 6 O, Cu shares edges with 1 Cu and 1 Zn, and corners with 1 Zn and 6 P. Through its 5 O, Zn shares edges with 1 Cu and 1 Zn, and corners with 1 Cu and 5 P. Through its 4 O, P1 shares corners with 3 Cu, 3 Zn and 1 P (P–O–P 138°). Through its 4 O, P2 shares corners with 3 Cu, 2 Zn and 1 P (P–O–P 138°).", "The crystal lies 10 meV per atom above another structure of this formula, one from the Materials Project in space group P-1 too but with its atoms arranged differently. That structure has a formation energy of −2.101 eV per atom and 10.8 Å³ per atom, and is listed with 22 atoms in its primitive cell. On its own mesh of k-points, that structure's gap is 2.3 eV in r²SCAN+U (a full calculation may find another magnetic order, and a gap that differs by about 1 eV).", "The Zn₂P₂O₇ in the mixture lies 3 meV per atom below a measured form, which is in space group C2/c (COD 2310787).", "Occupations of the d shells' natural orbitals, out of 1 for each spin, with U = 3 eV on Cu: Cu, majority 1.00 × 2, 0.99 × 3 and minority 1.00 × 3, 0.99, 0.27.", "The electrons with a U may settle in several states, and this is the lowest that a search found in this cell."]}, "run_times": {"relaxation_and_ground_state": ["The learned potential PET-MAD, first guess at the structure, which DFT may not use (22 atoms): 13 s on 4 vCPUs (Intel Xeon).", "r²SCAN+U single point, 31 runs (spin-polarised): from 6 s (22 atoms, 48 k-points, light settings) to 38 s (44 atoms, 84 k-points) on 16 vCPUs, summing to 6.4 min.", "r²SCAN+U single point (22 atoms, 36 k-points, light settings): 12 s on 4 vCPUs (Intel Xeon).", "r²SCAN+U search for the lowest filling of the orbitals, 2 runs (22 atoms, 12 k-points, spin-polarised, light settings): 2.1 min each on 4 vCPUs (AMD EPYC).", "r²SCAN+U search for the lowest filling of the orbitals (44 atoms, 8 k-points, spin-polarised, light settings): 11 s on 16 vCPUs (AMD EPYC).", "r²SCAN+U relaxation, 2 runs (22 atoms, spin-polarised, 7 steps): 20 s (36 k-points) and 41 s (48 k-points) on 16 vCPUs.", "r²SCAN+U single point with band energies, 3 runs (44 atoms, 84 k-points, spin-polarised): from 73 s (bands at 59 k-points) to 1.8 min (bands at 108 k-points) on 16 vCPUs, summing to 4.3 min.", "Together these used 3.5 vCPU-hours."]}}